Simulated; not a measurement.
{"formula": "LiCr2F6", "space_group": "Pc", "property": "refractive index and optical absorption", "method": {"name": "r²SCAN+U by independent particles, moved to HSE06's gap, without excitons, local fields, phonons or spin–orbit coupling", "program": "dft", "known_error": "We have no test on magnets, and in our tests on 54 other crystals with direct gaps over 1.2 eV, it missed the refractive index measured below the gap by 3% on average."}, "notes": ["The onsets share the error of HSE06's gap. In our tests on 44 magnetic insulators of 3d metals, HSE06 missed the measured gap, mostly an edge of absorption, by 0.7 eV on average, and was usually too wide.", "Coordinates of k are in the reciprocal axes of the conventional cell.", "The remaining notes are on the crystal's structure and ground state.", "In our tests on five chlorides and bromides, the gap in r²SCAN with a U was up to 1.5 eV too narrow. We have tested no fluoride, whose gap may be several eV too narrow.", "r²SCAN+U can choose the wrong magnetic order, or give one to a crystal that really has none.", "With a U, an order of the d orbitals can distort a crystal far more than it really does."], "caution": "Some of these results are doubtful; see the notes after them.", "structure": {"cell": {"a": 4.643, "b": 4.662, "c": 10.335, "beta": 114.66}, "sites": [["Li", "2a", 0, 0.2329, 0], ["Cr", "2a", 0.3261, 0.2639, 0.3356], ["Cr", "2a", 0.6622, 0.2545, 0.6715], ["F", "2a", 0.0462, 0.0189, 0.8448], ["F", "2a", 0.271, 0.4715, 0.4804], ["F", "2a", 0.3682, 0.0565, 0.1798], ["F", "2a", 0.6235, 0.4434, 0.8356], ["F", "2a", 0.6704, 0.0788, 0.4937], ["F", "2a", 0.9809, 0.4449, 0.1769]], "relaxed_in": "r²SCAN+U (U = 1 eV on Cr)", "starting_structure": "a calculated one from the Alexandria database"}, "values": {"refractive_index_at_long_wavelengths": 1.62, "electronic_permittivity": 2.63, "refractive_index_at_589_nm": 1.73, "refractive_index_at_589_nm_by_polarisation": {"at 18° from c": 1.66, "along b": 1.74, "at 42° from a": 1.79}, "birefringence_at_long_wavelengths": 0.053, "birefringence_at_589_nm": 0.128, "abbe_number": null, "onset_of_direct_absorption_at_1_per_μm_eV": 2.63, "onset_above_band_gap_eV": 0.03, "onset_of_direct_absorption_at_10_per_μm_eV": 2.66, "direct_absorption_at_589_nm_per_μm": 0, "efficiency_of_an_ideal_solar_cell_0.5_μm_thick_by_direct_absorption_percent": 8.6}, "ground_state": {"method": "r²SCAN+U", "program": "dft", "energy_above_hull_meV_per_atom": 6, "magnetic_order": "ferromagnetic"}, "notes_on_the_results": {"notes": ["Every transition is moved up by 1.59 eV, which makes the least direct gap 2.63 eV, as in HSE06. The band gap in HSE06 is 2.60 eV, and without phonons nothing is absorbed between the two.", "The transition across r²SCAN+U's least direct gap, at the zone-boundary point k = (0, 0.5, 0), is weak: its Kane energy 2|p|²/m is 0.01 eV, as a mean over polarisations. No transition at that point up to 3.0 eV higher has a mean Kane energy of 1 eV. But absorption is strong just above that gap, so the transition across the least direct gap doesn't describe the edge.", "The polarisations' onsets lie close together: their spread, from where one reaches 1 per μm to where all do, is 0.01 eV.", "Up to 10 eV, the mean ε₂, smoothed by 0.1 eV, has peaks of 2.1 at 3.0 eV, 0.63 at 4.5 eV and 0.24 at 7.0 eV.", "The mean index rises by 0.2905 from 656 to 486 nm, for an Abbe number of 2.5, which doesn't count, since the crystal absorbs at or near those wavelengths.", "Sunlight (AM1.5G) offers 5.1 mA/cm² above the band gap of 2.60 eV, of which a film 500 nm thick on a mirror, with no reflection at its front, absorbs 4.1. With only the radiative loss of a perfect absorber with that gap, a film's efficiency would be 8.6%. That is as uncertain as the absorption near the edge.", "The shift exceeds the gap that it corrects, so the strength of the absorption near the edge is uncertain. Where that absorption is strong, the index is uncertain too, even at long wavelengths. In a magnet one shift for all transitions is crude, and those within an ion's own shell, which colour many such crystals, are missing.", "The remaining notes are on the crystal's structure and ground state.", "The crystal's relaxation began in space group P4_2/mnm with 18 atoms in the primitive cell, and didn't keep that symmetry.", "The lowest calculated mixture of competing phases rests on the fitted energy of Cr, with which that metal's compounds are usually off by 0.1 eV for each of its atoms, and seldom by over 0.3. Alloys and other metal-rich compounds of Cr are left out in r²SCAN+U, and one of them might lower the mixture."]}, "run_times": {"this_property": ["HSE06 single point with band energies (18 atoms, 50 k-points, bands at 8 k-points, spin-polarised): 65 s on 16 vCPUs (Intel Xeon).", "r²SCAN+U single point with independent-particle optics (18 atoms, 180 k-points, 90-point k-mesh for the optics, 148 bands, k·p interpolation between the k-points, spin-polarised): 64 s on 16 vCPUs (AMD EPYC).", "r²SCAN+U single point with independent-particle optics (18 atoms, 180 k-points, 1 k-point for the optics, 43 empty bands, spin-polarised): 31 s on 16 vCPUs (AMD EPYC).", "Together these used 43 vCPU-minutes."]}}